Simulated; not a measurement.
{"formula": "ErFeO3", "space_group": "Pnma", "property": "the electronic and static permittivities, Born charges and optical vibrations at Γ", "method": {"name": "the dielectric response, starting from the crystal as relaxed in r²SCANh", "program": "our DFT code", "run_in": "r²SCAN, with HSE06's ε∞", "as_run": ["A magnet's response isn't set up here in r²SCANh, so the crystal was relaxed again in r²SCAN. Its cell is then 0.4% larger, and its gap on the k-mesh is 1.70 eV."], "in_general": "Perturbation theory gives the electronic permittivity and, except in most magnets, the Born charges. Where it can't take the ground state's functional, another stands in. Harmonic vibrations give the ions' part. Against measurements, r²SCAN's electronic permittivity was typically 5% off (HSE06's 2%), at worst 31% high or 66% low, and the top frequency 3%. Across 120 crystals, r²SCAN's static permittivity was typically 4% off below 20, and 21% above. Our DFT code gives the electrons' response and force constants. A repeat uses VASP. Our own scripts take slopes where runs give only forces or Berry phases, impose symmetry and sum rules, find the modes, and apply Gonze and Lee's formulas.", "caveats": ["Our DFT code calculated the vibrations at Γ and the Born charges in r²SCAN, from the forces and the Berry phases with atoms moved, for the relaxed crystal, in its magnetic order. Perturbation theory here doesn't take that functional with spin, so the electronic permittivity is HSE06's, on the same structure. In our tests HSE06's electronic permittivity was 5% below the measured one in MnO, and 7 to 25% below PBEsol+U's in four oxides.", "Our PAW files hold the 4f electrons of Er in the core, as those of a trivalent ion, so its 4f moments and levels are left out unless a method treats that shell by name."]}, "notes": ["A magnet's response isn't set up here in r²SCANh, so the crystal was relaxed again in r²SCAN. Its cell is then 0.4% larger, and its gap on the k-mesh is 1.70 eV.", "Our DFT code calculated the vibrations at Γ and the Born charges in r²SCAN, from the forces and the Berry phases with atoms moved, for the relaxed crystal, in its magnetic order. Perturbation theory here doesn't take that functional with spin, so the electronic permittivity is HSE06's, on the same structure. In our tests HSE06's electronic permittivity was 5% below the measured one in MnO, and 7 to 25% below PBEsol+U's in four oxides."], "values": {"electronic_permittivity": "4.95 (in HSE06, on the structure from r²SCAN)", "static_permittivity": 28.1, "refractive_index": "2.225 (in HSE06, on the structure from r²SCAN)", "birefringence": "0.057 (in HSE06, on the structure from r²SCAN)", "lowest_optical_vibration_at_Γ_in_cm⁻¹": "73 (in r²SCAN)", "highest_vibration_at_Γ_without_the_longitudinal_shift_in_cm⁻¹": "630 (in r²SCAN)", "highest_vibration_at_Γ_with_the_longitudinal_shift_in_cm⁻¹": 693}, "structure": {"cell": {"a": 5.558, "b": 7.55, "c": 5.211}, "sites": [["Er", "4c", 0.072, 0.25, 0.479], ["Fe", "4a", 0, 0, 0], ["O", "4c", 0.4566, 0.25, 0.618], ["O", "8d", 0.1939, 0.5602, 0.6909]], "relaxed_in": "r²SCANh", "starting_structure": "a measured one from the Crystallography Open Database"}, "notes_on_the_results": {"notes": ["Electronic permittivity ε∞, with the ions held: 5.08 along a, 4.83 along b and 4.94 along c, with a mean of 4.95. Well below the gap and above the vibrations, the mean gives a refractive index of 2.225, and the birefringence is 0.057.", "Born charges in e, as means over directions: Er +3.82, Fe +4.31, O1 −2.72 (principal values −3.37, −2.82 and −1.97), O2 −2.70 (principal values −3.55, −2.40 and −2.16).", "Static permittivity, with the ions free and the cell held: 26.5 along a, 30.2 along b and 27.5 along c, with a mean of 28.1. Of the 23.1 that the ions add to the mean, 3.51 comes from the vibration at 150 cm⁻¹ (kinetic energy 52% O, 30% Er and 18% Fe), 3.48 from that at 239 cm⁻¹ (67% Fe and 30% O) and 3.36 from that at 233 cm⁻¹ (58% O and 37% Fe). The lowest vibration that adds 0.1 or more is at 109 cm⁻¹ (79% Er and 19% Fe), and adds 0.13. The polar vibrations' mean frequency, weighted by what each adds and taken over inverse squares, is 220 cm⁻¹.", "Optical vibrations at Γ, without the longitudinal shift, run from 73 to 630 cm⁻¹, and number 57. The lowest one's kinetic energy is 78% Er and 13% O, and the highest one's 100% O. With the field that a long polar wave brings, the highest frequency in any direction is 693 cm⁻¹, and that vibration's kinetic energy is 81% O and 15% Fe.", "For comparison, the crystal was relaxed again and calculated wholly in PBEsol, with a U of 3.5 eV on Fe. Its volume there is 0.2% smaller. That gives a mean electronic permittivity of 6.38 and a static one of 26.7, with the lowest vibration at 70 cm⁻¹."]}, "run_times": {"this_calculation": ["Our DFT code, r²SCAN single point (20 atoms, 54 k-points, spin-polarised): 46 s on 4 vCPUs (Intel Xeon).", "Our DFT code, r²SCAN single point (20 atoms, 200 k-points, spin-polarised): 22 s on 16 vCPUs (AMD EPYC).", "Our DFT code, r²SCAN relaxation (20 atoms, 54 k-points, spin-polarised, 5 steps): 37 s on 16 vCPUs (AMD EPYC).", "Our DFT code, r²SCAN single point with band energies, 2 runs (20 atoms, 200 k-points, spin-polarised): 33 s (bands at 101 k-points) and 33 s (bands at 10 k-points) on 16 vCPUs.", "Our DFT code, r²SCAN finite-difference Γ-point phonons with their ground state (20 atoms, 72 k-points, spin-polarised): 6.3 min on 16 vCPUs (AMD EPYC).", "Our DFT code, r²SCAN single point with Berry-phase polarisation, 18 runs (20 atoms, 144 k-points, spin-polarised): 62 s to 3.5 min each on 16 vCPUs, summing to 42 min.", "Our DFT code, HSE06 single point (20 atoms, 24 k-points, spin-polarised): 87 s on 16 vCPUs (AMD EPYC).", "Our DFT code, HSE06 DFPT permittivity and Born charges with their ground state (20 atoms, 24 k-points, spin-polarised): 8.6 min on 32 vCPUs (Intel Xeon).", "Our DFT code, PBEsol+U single point (20 atoms, 54 k-points, spin-polarised): 33 s on 4 vCPUs (Intel Xeon).", "Our DFT code, PBEsol+U single point (20 atoms, 200 k-points, spin-polarised): 18 s on 16 vCPUs (AMD EPYC).", "Our DFT code, PBEsol+U relaxation (20 atoms, 54 k-points, spin-polarised, 6 steps): 19 s on 16 vCPUs (AMD EPYC).", "Our DFT code, PBEsol+U single point with band energies, 2 runs (20 atoms, 200 k-points, spin-polarised): 37 s (bands at 10 k-points) and 50 s (bands at 101 k-points) on 16 vCPUs (Intel Xeon).", "Our DFT code, PBEsol+U DFPT Γ-point phonons, permittivity and Born charges with their ground state (20 atoms, 72 k-points, 288-point k-mesh for the field's response in a reduced basis, spin-polarised): 22 min on 16 vCPUs (Intel Xeon).", "Together these used 25 vCPU-hours."]}}